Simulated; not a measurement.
{"formula": "YbAl2", "space_group": "Fd-3m", "property": "a structure, formation energy and energy above competing phases from up to four learned potentials", "method": {"name": "a look by learned potentials, starting from the crystal as relaxed in r²SCAN", "program": "UPET 0.3.1; MACE 0.3.16; ASE 3.30", "run_in": "the learned potential PET-OMATPES", "as_run": ["Learned potentials relaxed the crystal again, with its symmetry kept, so the structure and all values here come from their relaxations and not from DFT's. They give no moments and no gap. This is PET-OMATPES's structure."], "in_general": "Up to four learned potentials, and not DFT, relax the crystal, its elements and its likeliest competing phases: PET-MAD 1.6 and PET-OMATPES, which learned r²SCAN, and PET-OMat and MACE-MPA-0, which learned PBE. The first that suits it gives the values. None has dispersion or tells magnetic orders apart. For nine in ten dense, nonmagnetic crystals, volume was within 1% of r²SCAN's, and energy above competing phases within 25 meV per atom. ASE relaxes each structure, and our own scripts compare their energies. A gas is taken as a solid, with a fixed correction to r²SCAN's gas in the potentials that learned that functional."}, "notes": ["potential | learned from | space group | volume (Å³ per atom) | formation energy (eV per atom) | height above the lowest mixture (meV per atom) | height above the formula's lowest other listed structure (meV per atom)", "Fixed settings of the potentials' relaxations of a crystal and its competing phases, unless a run says otherwise: BFGS moves the atoms and the cell together, in steps of up to 0.15 Å, until the forces are under 0.003 eV/Å or ten energies in a row lie within 0.04 meV per atom. It stops after 300 steps, or fewer in a cell of over 20 atoms, and has then settled only if its energy moved by under 2 meV per atom in the last fifth of those steps."], "values": {"volume_in_a_learned_potential_at_its_own_relaxed_structure_in_Å³_per_atom": 19.67, "formation_energy_in_a_learned_potential_at_its_own_relaxed_structures_in_eV_per_atom": -0.479, "energy_above_competing_phases_in_a_learned_potential_at_its_own_relaxed_structures_in_meV_per_atom": -52}, "structure": {"origin_choice": 2, "cell": {"a": 7.826}, "sites": [["Yb", "8a", 0.125, 0.125, 0.125], ["Al", "16d", 0.5, 0.5, 0.5]], "relaxed_in": "r²SCAN", "starting_structure": "a calculated one from the Materials Project"}, "notes_on_the_results": {"notes": ["Learned potentials relaxed the crystal again, with its symmetry kept, so the structure and all values here come from their relaxations and not from DFT's. They give no moments and no gap. This is PET-OMATPES's structure.", "Relaxed YbAl₂: space group Fd-3m, 6 atoms in the primitive cell, 19.67 Å³ per atom, 6.39 g/cm³", "{\"group\": \"Fd-3m\", \"origin\": 2, \"cell\": {\"a\": 7.786}, \"sites\": [[\"Yb\", \"8a\", 0.125, 0.125, 0.125], [\"Al\", \"16d\", 0.5, 0.5, 0.5]]}", "Neighbours: Yb has 12 Al at 3.23 Å and 4 Yb at 3.37 Å. Al has 6 Al at 2.75 Å and 6 Yb at 3.23 Å [icosahedron].", "PET-OMATPES | r²SCAN | Fd-3m | 19.67 | −0.479 | −52 | −24", "PET-OMat | PBE | Fd-3m | 19.63 | −0.513 | −77 | −42", "MACE-MPA-0 | PBE | Fd-3m | 20.70 | −0.356 | −55 | −38", "Each potential's energies are on its own scale. It relaxed the elements too, and the listed phases that were likeliest to compete: 3 compounds of other formulas and 2 other structures of this formula. In PET-OMATPES the energy above these competing phases is −52 meV per atom, which is the height above the mixture.", "PET-MAD is left out, since it didn't learn Yb soundly. PET-OMat learned Yb only as trivalent, and MACE-MPA-0 mostly as divalent.", "In PET-OMATPES and PET-OMat, the lowest mixture is 78% Yb₅Al₉ (structure by analogy, space group R-3m) and 22% YbAl₃ (from the Materials Project, space group Pm-3m), by atoms. In MACE-MPA-0, it is 93% Yb₅Al₉ (structure by analogy, space group R-3m) and 7% elemental Al (space group Fm-3m), by atoms. In PET-OMATPES, the formula's lowest other listed structure is YbAl₂ (structure by analogy, space group P6_3/mmc). In PET-OMat and MACE-MPA-0, it is YbAl₂ (structure by analogy, space group Imma).", "Relaxing the crystal took 2 steps in PET-OMATPES (from PET-OMat's result), 2 steps in PET-OMat and 3 steps in MACE-MPA-0."]}, "run_times": {"this_calculation": ["The learned potentials MACE-MPA-0, PET-OMat and PET-OMATPES, relaxation in each, 9 runs: from 19 s (6 atoms) to 40 s (14 atoms) on 4 vCPUs (AMD EPYC), summing to 4.5 min.", "The learned potentials MACE-MPA-0, PET-MAD, PET-OMat and PET-OMATPES, relaxation in each (1 atom): 16 s on 4 vCPUs (Intel Xeon).", "Together these used 19 vCPU-minutes."]}}